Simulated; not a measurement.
{"formula": "SrVO3", "space_group": "Pm-3m", "property": "electric field gradients and quadrupole couplings", "method": {"name": "r²SCAN+U (U = 1 eV on V)", "program": "dft", "known_error": "In our tests on 74 crystals, none a known magnet or with a U, 83 quadrupole couplings lay typically 10% from the measured ones, but small ones can be far off, and in four salts with nearly degenerate d orbitals Fe's Mössbauer splittings were mostly 1.6 to 3 times too large."}, "notes": ["The gradients are for atoms at rest. Vzz is the tensor's principal value of largest size. A coupling is the size of eQVzz/h, for the isotope's tabulated quadrupole moment Q (Stone, IAEA, INDC(NDS)-0833, 2021).", "The gradients are those of the magnetic state, whose order, uneven filling of the orbitals or slight distortion can give a site a gradient or an asymmetry that the structure's symmetry forbids. Where it makes a site's atoms differ, the largest is given. An NQR line leaves out the hyperfine field of that order, which would split it.", "The remaining notes are on the crystal's structure and ground state.", "A real form can lie above another if it is made at high pressure or temperature. DFT can also misrank two forms, as r²SCAN puts rutile above anatase, and hcp Co above bcc.", "r²SCAN+U can choose the wrong magnetic order, or give one to a crystal that really has none.", "A U can give moments to a compound with one d electron that really has none, as it does the metal SrVO₃, and VO₂, whose ions really pair."], "caution": "The crystal's structure or ground state is in some doubt; see the notes after the results.", "values": {"sites": {"Sr": {"Vzz_1e21_V_per_m2": 0.0}, "V": {"Vzz_1e21_V_per_m2": 0.0}, "O": {"Vzz_1e21_V_per_m2": 3.57, "asymmetry": 0.0, "Vzz_axis": "along ⟨100⟩ (towards a neighbouring V)", "isotope": "17O", "quadrupole_coupling_size_MHz": 2.21, "highest_NQR_line_MHz": 0.663}}}, "structure": {"cell": {"a": 3.844}, "sites": [["Sr", "1a", 0, 0, 0], ["V", "1b", 0.5, 0.5, 0.5], ["O", "3c", 0, 0.5, 0.5]], "relaxed_in": "r²SCAN+U (U = 1 eV on V)", "starting_structure": "a measured one from the Crystallography Open Database"}, "ground_state": {"method": "r²SCAN+U", "program": "dft", "energy_above_hull_meV_per_atom": 12, "magnetic_order": "ferromagnetic"}, "notes_on_the_results": {"notes": ["By Löwdin's projections, O's p orbital along the axis of Vzz holds 1.59 electrons, and the two across it 1.68 each on average. These counts move charge from anions to cations, so they compare only between sites with like neighbours, and to about 0.03 electron. So small an imbalance says little about the gradient.", "The remaining notes are on the crystal's structure and ground state.", "The crystal lies 12 meV per atom above another structure of this formula, one built by analogy with a form of CaVO₃, in space group Cmmm.", "The V ions lie on a symmetry axis and, by a rough count from the net moment, may have their d level partly filled, and no run started from a Jahn–Teller distortion that alternates from ion to ion. So r²SCAN+U could have missed a gap that needs such a distortion, or an order of the orbitals or charges.", "The electrons with a U may settle in several states, and this is the lowest that a search found in this cell.", "The crystal comes out as a metal with its U, which suits insulators: a U favours moments, and an order of charges or orbitals that would open a gap can be missed."]}, "run_times": {"this_property": ["r²SCAN+U single point with electric field gradients, 2 runs (5 atoms, spin-polarised): 19 s (3,456 k-points) and 29 s (6,750 k-points) on 4 vCPUs (Intel Xeon).", "r²SCAN+U single point (5 atoms, 2,048 k-points, spin-polarised): 9 s on 4 vCPUs (Intel Xeon).", "Together these used 3.8 vCPU-minutes."]}}